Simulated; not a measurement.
{"formula": "Zr3Tc2Au", "space_group": "P4/mmm", "property": "optical response and colour of a metal", "method": {"name": "r²SCAN", "program": "dft", "known_error": "In our tests on 21 metals, its reflectance near 633 nm missed the measured one by 4 percentage points in the median, but by 19 to 28 in copper, TiN and AuAl₂, and in an earlier test by 38 in VN."}, "notes": ["The spectrum is that of independent particles, without local fields or spin–orbit coupling. The free electrons' damping isn't calculated, but taken as 0.1 eV. The transitions between bands are smeared by 0.1 eV, and their lifetimes, which would smooth peaks and dips, are left out.", "A reflectance is a flat surface's at normal incidence, and the colour is that of its mirror reflection in daylight. They and ε are means over polarisations. The film is free-standing and has that mean ε, and the sunlight is AM1.5G. The sphere is far smaller than the wavelength, and a value for a range is a mean over photon energy. The dip is the lowest clear local minimum from 390 to 750 nm, and its place is only rough.", "The lowest plasmon is taken as the first energy at which ε₁ rises through zero with an ε₂ under 2, or under 5 if that zero is sharp. The strongest peak of energy loss can lie far higher. Over 8 eV ε₁ often grazes zero, so the plasmon can be many eV wide, and another zero could have counted. Its energy hasn't been tested against measurement."], "structure": {"cell": {"a": 3.329, "c": 9.988}, "sites": [["Zr", "1a", 0, 0, 0], ["Zr", "2g", 0, 0, 0.3176], ["Tc", "2h", 0.5, 0.5, 0.1673], ["Au", "1d", 0.5, 0.5, 0.5]], "relaxed_in": "r²SCAN", "starting_structure": "a calculated one from the Open Quantum Materials Database"}, "values": {"unscreened_plasma_energy_of_free_electrons_eV": 4.67, "least_unscreened_plasma_energy_over_polarisations_eV": 4.47, "polarisation_of_plasmon_and_onset": "along c", "lowest_plasmon_eV": 12.16, "interband_onset_eV": null, "reflectance_percent": {"450 nm": 54, "550 nm": 51, "633 nm": 52, "650 nm": 52}, "permittivity_at_633_nm": {"ε1": 6.5, "ε2": 23}, "dip_in_reflectance": {"wavelength_nm": 590, "reflectance_percent": 50}, "interband_ε2": {"0.5 eV": 44, "0.75 eV": 26, "1 eV": 21, "1.25 eV": 21, "1.5 eV": 25, "2 eV": 22, "3 eV": 24, "5 eV": 12}, "colour_CIELAB": {"L*": 77, "a*": 0, "b*": -3, "C*": 3}, "sunlight_absorbed_by_an_opaque_piece_percent": 44, "daylight_through_a_10_nm_film_percent": 19, "width_of_hyperbolic_range_eV": 0.0, "absorption_of_a_small_sphere_in_water_um2_per_um3": {"400 to 700 nm": 9.5, "700 to 1350 nm": 4.8}, "mean_interband_ε2_from_800_to_2500_nm": 25}, "ground_state": {"method": "r²SCAN", "program": "dft", "energy_above_hull_meV_per_atom": 0, "magnetic_order": "none"}, "notes_on_the_results": {"notes": ["The free electrons' plasma energy is 4.67 eV (4.5 across c and 5.0 along c). The plasmon is given for light polarised along c, where the crystal conducts best. That polarisation's ε₁ first rises through zero at 1.52 eV, but with an ε₂ of 14 that is too damped to count as a plasmon. The lowest zero that is sharp, or has little loss, is the plasmon at 12.16 eV.", "For light polarised along c, the ε₂ of the transitions between bands is already over 1 at 0.3 eV, the lowest energy that is looked at, so no onset is given. A clear window, in which it stays under 1 just above the plasmon, is looked for only where the plasmon lies under 5 eV.", "At 633 nm, depending on the polarisation, it reflects 55% across c and 45% along c, a contrast of 10 points.", "The absorption of a small sphere of it in water has no strong, clear peak between 0.5 and 5 eV, but rises to 44 μm² per μm³ by 5 eV. The sphere's plasmon needs ε₁ near −3.5 and a small ε₂.", "From 0.83 eV to 1.52 eV, ε₁ is negative for one polarisation and positive for another, and that is the widest of several such stretches. But to count as hyperbolic it has to be larger in size than ε₂ in both, and no such range is 0.05 eV wide. Within that stretch it comes nearest at 1.28 eV, where ε is 19 + 25i across c and −12 + 15i along c."]}, "run_times": {"this_property": ["r²SCAN single point with independent-particle optics (6 atoms, 486 k-points, 102 bands, k·p interpolation between the k-points): 2.4 min on 4 vCPUs (Intel Xeon)."]}}